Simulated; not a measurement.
{"material": "amorphous SiO₂/largely crystalline HfO₂ with an oxide layer of 50% Ac and 50% Ge", "family": "dipole layers between amorphous silica and largely crystalline hafnia", "design": {"dopant": "Ge", "codopant": "Ac", "share": 50}, "added_cations_1e14_per_cm2": {"Ac": 3.63, "Ge": 3.63}, "method": "Learned potentials made this structure. NEP89 quenched the two films, and PET-MAD relaxed them, and then, with every mass set to 25 u, melted the middle of the stack at 5000 K, held it at 3200 K for 4.5 ps, cooled it to 1400 K in 9 ps and then to 100 K, and relaxed it. r²SCAN at 500 eV (PAW, Γ point, dipole correction) then relaxed it for up to 12 steps, towards 0.12 eV/Å. Atoms tagged 0 stayed where the potentials put them, and those tagged 2 moved as one body. The undoped stacks' and crystalline oxides' values were calculated beforehand in the DFT code, with the same PAW files. A threshold shift is the vacuum step of a blank, which is the same stack with a layer of HfO₂, less this stack's.", "check_against_measurements": "This method missed its check: for six elements, differences between mean shifts were 0.32 V off, where 0.25 was allowed and predicting no change gives 0.44. That supports a large change's direction, and not its size. The other quantities are unchecked. No measured shift was compared for Ac. No measured shift was compared for Ge.", "limits": "There is no silicon channel, gate metal or fixed charge, and the layer was put at the interface by hand. The potentials have no explicit long-range electrostatics. PET-MAD's energies favour large dipoles more than r²SCAN's do, so it probably exaggerates differences between layers. The slab's free faces can set its gap. The melt's height is fixed by an assumed volume for each oxide, which the added thickness mostly repeats.", "note": "This is one small glass. Its step scatters from glass to glass by 0.6 to 1.2 V, depending on the layer, so only the mean of many is a prediction. A state's shares are as the DFT code divides it among the atoms, and another division would give other shares.", "zero_of_the_shifts": "The blank only adds HfO₂ to HfO₂, which should shift nothing, yet its vacuum step lies 0.26 ± 0.05 V from that of the stack with no layer, for an unknown cause. So the zero of these shifts is unsure by about that much, and those from the blank were mostly more negative than the measured ones.", "threshold_shift_of_all_cells_V": {"mean": -0.442, "standard_error": 0.082, "cells": 124, "mean_from_the_stack_with_no_layer": -0.177}, "r2SCAN": {"vacuum_step_hafnia_less_silica_eV": -0.929, "slab_gap_eV": 4.276, "highest_filled_state_shares": {"O": 0.94, "Si": 0.0, "Hf": 0.03, "Ge": 0.01, "Ac": 0.02}, "lowest_empty_state_shares": {"O": 0.53, "Si": 0.01, "Hf": 0.3, "Ge": 0.13, "Ac": 0.03}, "threshold_shift_V": -0.078, "largest_force_left_eV_per_angstrom": 0.044, "dopants": {"Ac": {"effective_coordination_number": 5.55, "oxygen_bond_angstrom": 2.519, "share_of_its_oxygens_on_Si": 0.43, "share_of_its_oxygens_on_Hf": 0.52}, "Ge": {"effective_coordination_number": 4.1, "oxygen_bond_angstrom": 1.781, "share_of_its_oxygens_on_Si": 0.31, "share_of_its_oxygens_on_Hf": 0.5}}, "Si_O_Si_bridges": 42, "oxygens_on_one_Si": 12, "O_O_bonds": 0}, "structure_from_the_learned_potentials": {"cell_angstrom": [10.5, 10.5, 29.0], "elements": "O Si O Si O O O O O O Si O Si O O O O Si O Si O O O Si O O Si O O O O Si Si Si O O Si O Si O O O O O O O Si Si Si O Si O Si Si O Si O O O O Si O Si Si O O O O O O Si O O Hf O O Hf Hf Hf Hf O Hf O O Hf O Hf Hf Hf Hf O Hf O O O Hf O O Hf Hf O O O O O O O O O O O Hf Hf O O O O O Hf O Hf Hf O Hf Hf O O O Hf O O O O O O O Hf O O O O O O O O Ge O O Ge O O O O O Ac O O Ge Ac Ge O O O Ac Ac O", "tags": "0111001110100100101001000110011000001110001100011101000001111011111110112112122221121222211112211221122221221212112122212112111222211211111212111111111111111111111111", "positions_angstrom": [[3.092, 1.121, 7.409], [1.855, 6.536, 11.009], [5.359, 5.816, 9.611], [5.263, 10.032, 11.686], [2.183, 6.984, 5.618], [3.866, 6.94, 7.658], [1.721, 2.025, 9.617], [0.341, 6.384, 10.43], [2.411, 0.336, 11.507], [9.058, 6.115, 8.327], [2.644, 9.538, 10.548], [5.565, 9.463, 7.25], [1.804, 0.98, 8.374], [4.563, 0.105, 13.0], [3.583, 2.873, 5.595], [0.832, 9.074, 6.256], [0.698, 3.946, 13.812], [8.568, 6.41, 6.816], [2.047, 9.99, 9.11], [7.041, 9.083, 7.812], [3.903, 4.361, 7.892], [1.85, 10.257, 14.484], [1.005, 6.893, 7.929], [4.42, 4.039, 6.378], [9.868, 6.897, 5.927], [7.183, 6.224, 11.78], [9.233, 1.341, 11.518], [9.535, 0.22, 5.248], [8.294, 2.97, 7.877], [2.438, 3.024, 12.03], [4.256, 9.301, 10.654], [8.001, 0.454, 5.781], [0.483, 0.132, 5.983], [3.167, 1.306, 5.804], [6.786, 10.088, 5.043], [8.024, 4.979, 6.194], [2.124, 4.22, 13.148], [7.632, 4.533, 9.81], [8.569, 0.558, 14.339], [7.524, 7.674, 7.058], [7.779, 2.079, 5.602], [0.487, 0.898, 7.43], [7.235, 8.908, 9.396], [9.398, 1.436, 15.429], [7.997, 10.326, 7.31], [5.934, 3.531, 6.584], [3.774, 6.914, 6.014], [8.82, 3.576, 9.283], [7.377, 9.83, 10.702], [2.056, 8.146, 11.144], [7.532, 3.424, 6.526], [5.774, 4.229, 11.799], [3.947, 5.738, 8.765], [5.308, 9.598, 5.653], [4.627, 8.132, 5.302], [0.841, 7.464, 6.405], [4.285, 0.281, 5.236], [8.844, 2.386, 10.379], [6.629, 9.047, 11.99], [10.328, 4.249, 9.106], [1.739, 1.797, 11.248], [4.343, 5.45, 5.55], [0.037, 5.902, 8.915], [6.466, 5.235, 10.645], [8.459, 1.395, 12.949], [7.902, 4.423, 14.027], [6.23, 0.517, 10.77], [2.783, 5.858, 9.859], [0.267, 1.569, 11.854], [1.712, 0.873, 5.171], [0.146, 6.862, 16.559], [3.272, 4.259, 14.321], [3.692, 3.247, 21.95], [6.438, 8.459, 18.564], [5.12, 3.03, 18.317], [8.893, 8.494, 23.905], [1.179, 1.61, 18.51], [10.189, 3.242, 23.533], [2.278, 8.495, 22.432], [4.941, 3.243, 23.535], [6.413, 10.243, 22.143], [6.482, 1.506, 18.687], [9.499, 9.704, 14.449], [8.942, 6.742, 21.947], [9.169, 10.297, 19.715], [8.892, 1.496, 23.905], [10.189, 6.742, 23.533], [10.191, 10.242, 23.534], [7.526, 1.493, 22.429], [1.193, 5.004, 18.628], [4.971, 6.905, 18.091], [3.866, 3.228, 19.874], [5.05, 1.428, 20.178], [8.941, 10.242, 21.948], [3.644, 8.496, 23.908], [6.262, 4.949, 18.287], [7.663, 10.217, 18.398], [3.643, 4.999, 23.909], [2.277, 4.996, 22.433], [3.871, 6.78, 19.831], [6.358, 1.527, 16.588], [0.834, 4.993, 23.955], [3.643, 1.496, 23.908], [8.893, 4.994, 23.906], [1.164, 6.745, 22.144], [2.246, 6.926, 18.486], [8.943, 3.243, 21.947], [6.086, 8.492, 23.953], [4.322, 0.208, 15.593], [6.415, 3.242, 22.144], [10.476, 3.35, 18.153], [4.941, 10.242, 23.534], [0.438, 10.465, 15.908], [10.374, 8.523, 19.591], [6.085, 1.492, 23.956], [5.834, 6.266, 14.15], [1.164, 3.243, 22.146], [1.164, 10.245, 22.145], [7.528, 4.993, 22.43], [10.111, 6.372, 18.037], [2.276, 1.494, 22.434], [8.967, 6.657, 19.789], [5.172, 10.278, 18.175], [7.526, 8.493, 22.43], [3.893, 10.252, 19.83], [2.524, 5.002, 20.255], [3.862, 8.216, 14.296], [3.692, 10.244, 21.95], [4.94, 6.742, 23.533], [6.413, 6.742, 22.143], [3.693, 6.746, 21.949], [7.787, 5.006, 20.285], [2.304, 10.084, 18.404], [0.835, 8.493, 23.957], [7.818, 1.525, 20.268], [2.523, 1.529, 20.164], [9.096, 3.303, 19.815], [5.01, 5.024, 19.887], [2.53, 8.523, 20.316], [0.835, 1.492, 23.957], [2.549, 3.391, 18.235], [6.085, 4.992, 23.955], [7.86, 8.442, 20.227], [10.303, 0.166, 17.89], [2.12, 5.704, 12.375], [6.606, 5.08, 13.127], [10.316, 5.017, 20.099], [8.879, 10.331, 10.956], [1.439, 8.549, 18.75], [7.074, 10.451, 14.605], [7.51, 6.681, 18.307], [0.784, 8.387, 16.79], [1.558, 1.557, 16.477], [6.408, 8.691, 16.382], [3.937, 2.671, 16.127], [5.42, 4.739, 16.503], [9.491, 6.749, 15.458], [6.002, 10.396, 16.107], [9.662, 3.904, 15.451], [3.505, 9.869, 14.238], [1.246, 5.633, 16.396], [10.281, 1.537, 20.012], [5.06, 8.51, 20.074], [7.651, 7.873, 14.268], [3.908, 6.391, 15.684], [7.677, 3.331, 18.319]]}, "structure_after_r2SCAN": {"cell_angstrom": [10.5, 10.5, 29.0], "elements": "O Si O Si O O O O O O Si O Si O O O O Si O Si O O O Si O O Si O O O O Si Si Si O O Si O Si O O O O O O O Si Si Si O Si O Si Si O Si O O O O Si O Si Si O O O O O O Si O O Hf O O Hf Hf Hf Hf O Hf O O Hf O Hf Hf Hf Hf O Hf O O O Hf O O Hf Hf O O O O O O O O O O O Hf Hf O O O O O Hf O Hf Hf O Hf Hf O O O Hf O O O O O O O Hf O O O O O O O O Ge O O Ge O O O O O Ac O O Ge Ac Ge O O O Ac Ac O", "tags": "0111001110100100101001000110011000001110001100011101000001111011111110112112122221121222211112211221122221221212112122212112111222211211111212111111111111111111111111", "positions_angstrom": [[3.092, 1.121, 7.409], [1.842, 6.588, 10.954], [5.361, 5.855, 9.573], [5.245, 10.252, 11.576], [2.183, 6.984, 5.618], [3.866, 6.94, 7.658], [1.71, 2.04, 9.594], [0.314, 6.448, 10.407], [2.324, 0.355, 11.49], [9.058, 6.115, 8.327], [2.632, 9.586, 10.519], [5.565, 9.463, 7.25], [1.804, 0.98, 8.374], [4.529, 0.448, 12.819], [3.583, 2.873, 5.595], [0.832, 9.074, 6.256], [0.615, 4.033, 13.671], [8.568, 6.41, 6.816], [2.021, 9.997, 9.081], [7.041, 9.083, 7.812], [3.903, 4.361, 7.892], [1.751, 10.499, 14.327], [1.005, 6.893, 7.929], [4.42, 4.039, 6.378], [9.868, 6.897, 5.927], [7.152, 6.285, 11.748], [9.212, 1.415, 11.472], [9.535, 0.22, 5.248], [8.294, 2.97, 7.877], [2.41, 3.091, 11.967], [4.249, 9.453, 10.584], [8.001, 0.454, 5.781], [0.483, 0.132, 5.983], [3.167, 1.306, 5.804], [6.786, 10.088, 5.043], [8.024, 4.979, 6.194], [2.052, 4.308, 13.057], [7.623, 4.575, 9.792], [8.442, 0.755, 14.235], [7.524, 7.674, 7.058], [7.779, 2.079, 5.602], [0.487, 0.898, 7.43], [7.242, 8.922, 9.389], [9.243, 1.634, 15.33], [7.997, 10.326, 7.31], [5.934, 3.531, 6.584], [3.774, 6.914, 6.014], [8.817, 3.63, 9.26], [7.367, 9.936, 10.63], [2.085, 8.179, 11.078], [7.532, 3.424, 6.526], [5.709, 4.31, 11.761], [3.947, 5.738, 8.765], [5.308, 9.598, 5.653], [4.627, 8.132, 5.302], [0.841, 7.464, 6.405], [4.285, 0.281, 5.236], [8.852, 2.431, 10.316], [6.574, 9.238, 11.932], [10.342, 4.274, 9.089], [1.705, 1.844, 11.229], [4.343, 5.45, 5.55], [0.038, 5.921, 8.911], [6.455, 5.282, 10.63], [8.354, 1.557, 12.828], [7.668, 4.474, 14.072], [6.242, 0.64, 10.591], [2.753, 5.853, 9.823], [0.236, 1.637, 11.841], [1.712, 0.873, 5.171], [0.018, 7.125, 16.381], [3.206, 4.428, 14.2], [3.523, 3.564, 21.761], [6.259, 8.753, 18.399], [4.983, 3.332, 18.163], [8.723, 8.81, 23.716], [1.008, 1.908, 18.339], [10.02, 3.559, 23.344], [2.109, 8.812, 22.243], [4.772, 3.56, 23.345], [6.244, 10.56, 21.953], [6.324, 1.806, 18.511], [9.386, 9.919, 14.309], [8.772, 7.059, 21.758], [9.011, 10.594, 19.516], [8.723, 1.812, 23.715], [10.02, 7.059, 23.343], [10.021, 10.558, 23.344], [7.357, 1.81, 22.24], [1.043, 5.298, 18.459], [4.807, 7.217, 17.933], [3.707, 3.534, 19.692], [4.886, 1.729, 20.007], [8.772, 10.558, 21.758], [3.474, 8.812, 23.719], [6.085, 5.258, 18.106], [7.51, 10.517, 18.214], [3.474, 5.316, 23.72], [2.108, 5.313, 22.244], [3.704, 7.09, 19.65], [6.2, 1.785, 16.421], [0.664, 5.31, 23.766], [3.474, 1.813, 23.718], [8.724, 5.311, 23.716], [0.995, 7.062, 21.955], [2.078, 7.228, 18.328], [8.774, 3.56, 21.757], [5.917, 8.809, 23.764], [4.182, 0.418, 15.413], [6.245, 3.559, 21.955], [10.313, 3.649, 17.991], [4.771, 10.559, 23.345], [0.331, 10.727, 15.742], [10.207, 8.808, 19.405], [5.916, 1.809, 23.766], [5.692, 6.46, 14.013], [0.994, 3.56, 21.956], [0.995, 10.562, 21.956], [7.358, 5.31, 22.24], [9.947, 6.648, 17.846], [2.107, 1.811, 22.244], [8.805, 6.965, 19.592], [5.011, 10.574, 18.017], [7.357, 8.81, 22.241], [3.73, 10.557, 19.647], [2.357, 5.31, 20.081], [3.807, 8.5, 13.934], [3.523, 10.561, 21.76], [4.771, 7.059, 23.344], [6.244, 7.059, 21.953], [3.523, 7.062, 21.76], [7.617, 5.316, 20.103], [2.156, 10.374, 18.203], [0.666, 8.81, 23.768], [7.652, 1.841, 20.082], [2.356, 1.824, 19.986], [8.924, 3.617, 19.621], [4.834, 5.332, 19.711], [2.349, 8.844, 20.136], [0.666, 1.809, 23.768], [2.382, 3.671, 18.084], [5.916, 5.308, 23.766], [7.693, 8.75, 20.046], [10.164, 0.428, 17.738], [2.072, 5.798, 12.326], [6.465, 5.194, 13.116], [10.152, 5.33, 19.922], [8.875, 10.401, 10.904], [1.275, 8.851, 18.563], [6.944, 10.664, 14.472], [7.35, 6.983, 18.13], [0.643, 8.656, 16.627], [1.365, 1.867, 16.306], [6.231, 8.949, 16.25], [3.825, 2.916, 15.982], [5.197, 5.052, 16.371], [9.4, 6.973, 15.256], [5.855, 10.648, 15.94], [9.593, 4.106, 15.373], [3.409, 10.144, 14.0], [1.135, 5.909, 16.252], [10.112, 1.844, 19.835], [4.886, 8.817, 19.919], [7.529, 8.082, 14.122], [3.726, 6.703, 15.466], [7.52, 3.644, 18.126]]}, "run_times": ["melt and quench of 2 cells with the learned potential PET-MAD, 64 runs (166 atoms): 2,563 to 6,130 s each on 4 vCPUs (AMD EPYC, Intel Xeon).", "r²SCAN relaxation, 128 runs (166 atoms): 280 to 3,673 s each on 16 vCPUs (AMD EPYC, Intel Xeon).", "HSE06 single point, 4 runs (166 atoms): 729 to 1,142 s each on 16 vCPUs (AMD EPYC)."]}